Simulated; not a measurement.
{"formula": "Mg4In2Ga5", "space_group": "P2/m", "property": "Bader charges", "method": {"name": "r²SCAN, with Bader's analysis of the density", "program": "our DFT code", "known_error": "In our tests on over 100 crystals, our DFT code's and VASP's mean charges of an element differed by 0.01 e in the median, and by about 0.3 e at most, in perchlorates, where our DFT code's match a calculation with all the electrons."}, "notes": ["Sites are numbered by element in the order of the structure's list, and are given only where an element's atoms differ by 0.05 e or more.", "A Bader charge is not an oxidation state: in a salt it's usually smaller, and in an alloy it also counts how the atoms share the space.", "Our own script averages the atoms' charges, and gives any maximum of the density on a bond between two like atoms of a non-metal or metalloid to those atoms.", "Electrons between the atoms, as in an electride, count as an atom's unless the density has a maximum there."], "structure": {"cell": {"a": 8.571, "b": 3.126, "c": 9.104, "beta": 115.9}, "sites": [["Mg", "2m", 0.2016, 0, 0.5395], ["Mg", "2m", 0.283, 0, 0.0107], ["In", "2n", 0.3369, 0.5, 0.3249], ["Ga", "1b", 0, 0.5, 0], ["Ga", "2n", 0.0523, 0.5, 0.7258], ["Ga", "2n", 0.41, 0.5, 0.8197]], "relaxed_in": "r²SCAN", "starting_structure": "a calculated one from the Alexandria database"}, "values": {"mean_charges_e": {"Mg": 1.53, "In": -0.47, "Ga": -1.04}, "charges_of_unlike_sites_e": {"Ga1": -0.84, "Ga2": -0.98, "Ga3": -1.2}, "mean_basin_volumes_Å3": {"Mg": 6.7, "In": 29.6, "Ga": 26.7}}, "ground_state": {"method": "r²SCAN", "program": "our DFT code", "energy_above_hull_meV_per_atom": 66, "magnetic_order": "none"}, "run_times": {"this_property": ["Our DFT code, r²SCAN single point with Bader charges (11 atoms, 384 k-points): 18 s on 16 vCPUs (AMD EPYC)."]}}